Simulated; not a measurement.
{"formula": "Ca2V(PO4)(P2O7)", "space_group": "P2_1/c", "property": "relaxed structure and formation energy", "method": {"name": "r²SCAN+U (U = 1 eV on V)", "program": "dft", "known_error": "On oxides and halides with a U in our tests, it missed measured formation enthalpies by 0.03 eV per atom and volumes by 1% on average. Its competing phases and elements may have used any of our builds. Put on one zero, their energies agreed within 0.13 meV per atom in nine of ten, but about one magnetic run in fifty ended in another state."}, "notes": ["A learned potential took the relaxation's first steps, and DFT finished it. No distortion of lower symmetry was looked for, except any that an order of spins or orbitals brings, so the crystal may be unstable against one.", "The hull is built from a list of measured and predicted phases of these elements, in the same method. Most of those were relaxed by a learned potential and then loosely by DFT, which in a few left the potential's cell as it was.", "The energies of the metals with a U, and of O₂, F₂ and Cl₂, each have a shift that is fitted to measured formation enthalpies.", "A label such as Ca1 counts that element's sites, in the structure's order.", "The formation energy is relative to fcc Ca, V's fitted energy, black P (measured enthalpies usually start from red P or else from white P, which lies higher) and O₂'s fitted energy.", "Our list of phases has no other structure of this formula, so none was compared.", "In our tests on oxides, the gap in r²SCAN with a U missed measured ones by 0.5 eV on average, and was about as often too wide as too narrow.", "r²SCAN+U can choose the wrong magnetic order, or give one to a crystal that really has none."], "caution": "Some of these results are doubtful; see the notes after them.", "structure": {"cell": {"a": 6.407, "b": 6.64, "c": 19.055, "beta": 99.13}, "sites": [["Ca", "4e", 0.1664, 0.1469, 0.0779], ["Ca", "4e", 0.1678, 0.0089, 0.7716], ["V", "4e", 0.446, 0.6457, 0.1225], ["P", "4e", 0.0716, 0.1573, 0.4112], ["P", "4e", 0.3156, 0.5085, 0.7264], ["P", "4e", 0.3292, 0.7031, 0.9509], ["O", "4e", 0.027, 0.1714, 0.9584], ["O", "4e", 0.1314, 0.558, 0.126], ["O", "4e", 0.1743, 0.6652, 0.7523], ["O", "4e", 0.1844, 0.1786, 0.2036], ["O", "4e", 0.1914, 0.5076, 0.9651], ["O", "4e", 0.1894, 0.6603, 0.4019], ["O", "4e", 0.226, 0.2082, 0.3603], ["O", "4e", 0.4093, 0.7206, 0.5256], ["O", "4e", 0.4057, 0.5785, 0.6586], ["O", "4e", 0.4811, 0.1272, 0.5829], ["O", "4e", 0.4844, 0.5381, 0.2193]], "relaxed_in": "r²SCAN+U (U = 1 eV on V)", "before_relaxation": {"source": "a measured one from the Crystallography Open Database", "space_group": "P2_1/c", "cell": {"a": 6.391, "b": 6.636, "c": 19.071, "beta": 99.26}, "sites": [["Ca", "4e", 0.1701, 0.1452, 0.0777], ["Ca", "4e", 0.1707, 0.0106, 0.7724], ["V", "4e", 0.4468, 0.6443, 0.1223], ["P", "4e", 0.0719, 0.1542, 0.4118], ["P", "4e", 0.316, 0.5108, 0.7263], ["P", "4e", 0.329, 0.7058, 0.9515], ["O", "4e", 0.0304, 0.1733, 0.959], ["O", "4e", 0.134, 0.559, 0.1257], ["O", "4e", 0.1733, 0.668, 0.7515], ["O", "4e", 0.1857, 0.1757, 0.2033], ["O", "4e", 0.1879, 0.5121, 0.9655], ["O", "4e", 0.1902, 0.6573, 0.4026], ["O", "4e", 0.2272, 0.2026, 0.3611], ["O", "4e", 0.407, 0.718, 0.5264], ["O", "4e", 0.4081, 0.5807, 0.659], ["O", "4e", 0.4807, 0.1271, 0.5817], ["O", "4e", 0.4856, 0.5354, 0.2185]]}}, "values": {"formation_energy_eV_per_atom": -2.915, "energy_above_hull_meV_per_atom": 0, "band_gap_eV": 1.79, "gap_is_direct": true, "least_direct_gap_eV": 1.79, "density_g_per_cm3": 3.32, "volume_Å3_per_atom": 11.77, "magnetic_order": "ferromagnetic", "kind_of_order_is_decided_in_this_method": false, "net_moment_μB_per_formula_unit": 2.0, "dimensions_of_bonding": 3, "is_polar": false, "nearest_neighbours_Å": {"P–O": 1.49, "V–O": 1.96, "Ca–O": 2.31}, "neighbours": {"Ca1": "8 O (6 at 2.32 to 2.50 and 2 at 2.90 to 3.14 Å) [2 more O at 3.24 to 3.25 Å]", "Ca2": "9 O at 2.31 to 2.88 Å", "V": "6 O at 1.96 to 2.12 Å [VO₆ octahedron, angles 81 to 100°]", "P1, P2 and P3": "4 O at 1.49 to 1.62 Å", "O1 and O3": "1 P at 1.51 Å and 2 Ca at 2.31 to 2.49 Å", "O2": "1 P at 1.53 Å, 1 V at 2.11 Å (P–O–V 128°) and 2 Ca at 2.78 and 2.90 Å", "O4": "1 P at 1.52 Å and 3 Ca (1 at 2.39, 1 at 2.46 and 1 at 2.68 Å)", "O5": "2 P at 1.61 and 1.62 Å (131° apart)", "O6": "1 P at 1.49 Å and 2 Ca at 2.37 and 2.71 Å", "O7, O10 and O11": "1 P at 1.53 to 1.55 Å, 1 V at 1.96 to 2.12 Å (P–O–V 126 to 132°) and 1 Ca at 2.42 to 2.51 Å", "O8": "1 P at 1.52 Å, 1 V at 2.03 Å (P–O–V 133°) and 1 Ca at 3.14 Å", "O9": "1 P at 1.57 Å, 1 V at 1.99 Å (P–O–V 130°) and 2 Ca at 2.49 and 2.88 Å"}, "shortest_distances_of_other_pairs_Å": {"Ca–P": 3.02, "Ca–V": 3.72, "Ca–Ca": 3.89}, "lowest_mixture_of_other_formulas": [{"formula": "Ca2P2O7", "space_group": "P4_1", "share_of_atoms": 0.647, "formation_energy_eV_per_atom": -3.098}, {"formula": "VPO4", "space_group": "Cmcm", "share_of_atoms": 0.353, "formation_energy_eV_per_atom": -2.574, "structure_is_from": "the Materials Project"}], "energy_above_that_mixture_meV_per_atom": -2}, "measured": ["Measured at 296 K: a = 6.391 Å, b = 6.636 Å, c = 19.071 Å and β = 99.26° (Lii et al., Inorganic Chemistry, 1992; COD 4345039). The relaxed volume is 0.3% larger. In the measured cell, the relaxed fractional coordinates put every atom within 0.04 Å of its measured place.", "Measured: volume 11.74 Å³/atom (296 K, diffraction)."], "notes_on_the_results": {"notes": ["The lowest orders that were compared lie within 1 meV per magnetic atom of each other, so in this method the crystal would order only below about 10 K, if at all, unless other pairs of spins couple more strongly.", "Through its 8 O, Ca1 shares edges with 3 Ca, 2 V and 1 P, and corners with 1 Ca and 6 P. Through its 9 O, Ca2 shares edges with 4 Ca, 2 V and 2 P, and corners with 1 Ca and 5 P. Through its 6 O, V shares edges with 4 Ca, and corners with 6 P. Through its 4 O, P1 shares corners with 5 Ca, 2 V and 1 P (P–O–P 131°). Through its 4 O, P2 shares edges with 3 Ca, and corners with 2 Ca and 2 V. Through its 4 O, P3 shares corners with 4 Ca, 2 V and 1 P (P–O–P 131°).", "The relaxed crystal is itself among the listed phases, one from the Materials Project, and the Materials Project or the COD lists a sample in its space group.", "The magnetic order is undecided, since the lowest states are too close to rank with confidence.", "Occupations of the d shells' natural orbitals, out of 1 for each spin, with U = 1 eV on V: V, majority 0.99 × 2, 0.26, 0.19, 0.13 and minority 0.21, 0.18, 0.09, 0.06 × 2.", "The electrons with a U may settle in several states, and this is the lowest that a search found in this cell.", "The band gap is direct, at Γ. Both edges of the gap belong to the majority spin."]}, "run_times": {"relaxation_and_ground_state": ["The learned potential PET-OMat, first guess at the structure, which DFT may not use (68 atoms): 18 s on 4 vCPUs (AMD EPYC).", "r²SCAN+U single point, 23 runs: from 14 s (68 atoms, 9 k-points, spin-polarised, light settings) to 2.9 min (68 atoms, 48 k-points, spin-polarised) on 16 vCPUs (AMD EPYC), summing to 19 min.", "r²SCAN+U search for the lowest filling of the orbitals, 2 runs (68 atoms, 9 k-points, spin-polarised, light settings): 34 s to 6.2 min each on 16 vCPUs (AMD EPYC).", "r²SCAN+U relaxation (68 atoms, 12 k-points, spin-polarised, 8 steps): 77 s on 16 vCPUs (AMD EPYC).", "r²SCAN+U single point with band energies, 2 runs (68 atoms, 48 k-points, spin-polarised): 58 s (bands at 5 k-points) and 1.9 min (bands at 42 k-points) on 16 vCPUs (AMD EPYC).", "Together these used 8.0 vCPU-hours."]}}